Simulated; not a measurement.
{"material": "amorphous As₅₀Se₅₀", "family": "infrared chalcogenide glasses", "design": {"base": "As", "second": "Se", "second_percent": 50, "third": null, "third_percent": 0, "fourth": null, "fourth_percent": 0}, "nominal_atomic_percent": {"As": 50.0, "Se": 50.0}, "method": "One cell of this glass, which learned potentials quenched from the melt and DFT then relaxed. One cell's values scatter about the glass's. The melts were cooled under a load, which was chosen to bring six trial glasses near their measured densities. So fast a quench leaves more disorder than a real glass has, and the composition may really crystallise or unmix. VASP then calculated the cells in r²SCAN+rVV10 at one k-point, without spin. A cell counts as relaxed if no force is over 0.15 eV/Å. A learned potential proposes how the ions follow a strain or a field, and directions in which it slides are pinned. That can leave one cell's modulus a fifth too high. The moduli are Voigt's averages, an upper bound. Neighbours are counted within 0.4 Å of the sum of their covalent radii but not across four-membered rings, and their means are over the atoms. The mean bond length averages each kind of bond's median. The formation energy is from the elements' crystals and molecules, whose runs had their own cutoff and k-meshes, with no correction. The electrons' responses are plain r²SCAN's. The spectrum is of independent electrons on a finer mesh, with the empty bands raised by HSE06's shift. Tauc's line is fitted where α is 100,000 to 400,000 per cm. The index is at 1550 nm, from that spectrum alone. The index leaves out the defects' absorption, below the Tauc gap or under 0.25 eV in r²SCAN. A nearly gapless cell's index can be a fifth from the others'.", "check_against_measurements": {"summary": "Against measurements on chalcogenide films and glasses, this method's mean error, and its root-mean-square error in a change, were: density 3% low and 4% (32 cases, and 1 with no value); Young's modulus 14% low and 20% (32 cases); index 7% high and 11% (18 cases); dielectric constant κ 4% high and 24% (8 cases, and 2 with no value); Tauc gap 22% low and 29% (27 cases). Over amorphous materials of all sorts, they were 1% high and 2% for 50 bond lengths, and 1% high and 13% for 53 coordination numbers. Between like materials the Tauc gap did no better than predicting no change. There were too few cases to judge dielectric constant κ. No formation energy or thermal conductivity was compared.", "properties": {"density": {"bar": "met", "least_change_taken_as_resolved": "10%"}, "Young's modulus": {"bar": "missed, with an error in a change of 20%, against a bar of 13% and 44% for predicting no change", "least_change_taken_as_resolved": "22%"}, "refractive index": {"bar": "missed, with an error in a change of 11%, against a bar of 3.5% and 22% for predicting no change", "least_change_taken_as_resolved": "13%"}, "mean bond length": {"bar": "missed, with an error in a change of 2.7% among films, against a bar of 2% and 22% for predicting no change", "least_change_taken_as_resolved": "4%"}, "mean coordination number": {"bar": "missed, with an error in a change of 13% (15% among films), against a bar of 10% and 69% for predicting no change", "least_change_taken_as_resolved": "17%"}}, "failed": {"Tauc gap, between like materials": "an error in a change of 29%, against a bar of 9% and 24% for predicting no change"}}, "atoms_in_the_cell": {"As": 50, "Se": 50}, "density_g_per_cm3": 4.455, "youngs_modulus_gpa": 17.013, "mean_coordination": 2.5, "mean_bond_length_angstrom": 2.436, "formation_energy_ev_per_atom": -0.017, "static_dielectric_constant": 11.472, "refractive_index": 3.022, "tauc_gap_ev": 1.286, "bulk_modulus_gpa": 15.311, "shear_modulus_gpa": 6.47, "electronic_dielectric_constant": 8.622, "hse06_gap_between_levels_at_gamma_ev": 1.081, "failures": [], "structure_from_the_learned_potential": {"cubic_cell_side_angstrom": 14.138, "positions_angstrom": {"As": [[6.727, 4.014, 11.35], [3.781, 10.557, 11.478], [6.588, 4.274, 6.044], [5.865, 4.714, 8.366], [13.539, 7.753, 10.155], [9.969, 3.5, 5.688], [13.383, 8.687, 6.65], [1.471, 13.723, 3.482], [0.292, 2.694, 10.65], [0.674, 2.102, 0.772], [7.062, 11.838, 7.54], [3.65, 2.141, 8.993], [11.382, 7.277, 6.591], [3.388, 11.792, 5.649], [1.575, 3.822, 12.499], [9.804, 9.843, 14.076], [2.913, 1.621, 3.46], [12.11, 2.997, 2.817], [13.786, 12.247, 5.93], [9.952, 2.201, 11.428], [8.286, 0.551, 5.13], [11.755, 2.106, 13.14], [5.199, 8.569, 11.81], [2.385, 12.445, 0.264], [8.757, 12.591, 2.287], [4.983, 5.929, 5.088], [11.807, 9.245, 3.382], [6.572, 7.127, 8.629], [13.293, 10.818, 0.736], [3.727, 7.28, 13.343], [6.149, 5.3, 1.499], [9.92, 6.271, 9.985], [8.697, 5.596, 6.135], [11.966, 4.582, 4.759], [5.747, 1.853, 12.185], [10.937, 6.2, 3.202], [4.229, 4.875, 2.98], [1.151, 6.976, 11.772], [8.282, 9.683, 7.03], [1.107, 5.492, 5.791], [9.176, 10.822, 10.692], [1.458, 9.954, 12.181], [5.756, 0.976, 8.488], [10.371, 12.876, 7.011], [12.591, 4.677, 8.047], [4.14, 8.378, 1.364], [4.976, 8.641, 6.073], [10.965, 6.62, 12.357], [9.126, 0.019, 12.366], [6.246, 1.179, 1.996]], "Se": [[2.399, 5.227, 10.697], [7.832, 7.207, 10.67], [14.013, 0.02, 1.705], [10.329, 12.953, 10.652], [4.92, 0.271, 3.812], [12.212, 8.632, 11.973], [13.241, 0.896, 11.694], [10.992, 2.918, 7.768], [4.459, 7.734, 9.659], [0.078, 5.587, 13.361], [13.916, 8.525, 4.316], [12.735, 4.375, 10.47], [6.918, 11.169, 9.859], [3.495, 9.666, 4.465], [7.753, 3.506, 9.225], [10.659, 0.075, 5.022], [1.103, 12.348, 12.387], [0.3, 0.371, 5.411], [12.625, 8.527, 1.218], [3.484, 1.801, 11.38], [12.237, 11.588, 2.772], [7.451, 12.558, 4.314], [4.849, 5.198, 13.626], [1.134, 7.322, 7.368], [0.299, 3.599, 2.615], [8.584, 10.156, 2.01], [11.031, 4.624, 1.372], [6.958, 13.343, 0.832], [6.514, 0.21, 10.659], [12.589, 12.843, 7.934], [10.646, 8.17, 8.671], [8.616, 6.033, 3.781], [0.601, 9.837, 9.935], [10.798, 0.164, 0.029], [4.8, 10.942, 7.524], [0.451, 3.611, 7.169], [7.034, 9.142, 5.017], [1.459, 10.498, 1.424], [2.768, 6.662, 2.464], [3.603, 14.004, 8.249], [10.277, 10.644, 6.026], [8.056, 10.923, 12.805], [8.639, 3.688, 12.807], [9.166, 7.515, 13.745], [4.462, 11.461, 13.589], [6.335, 7.644, 1.828], [3.321, 4.779, 6.414], [1.567, 11.434, 7.179], [8.278, 1.877, 3.112], [3.028, 1.886, 1.062]]}}, "structure_relaxed_by_dft": {"cubic_cell_side_angstrom": 14.208, "positions_angstrom": {"As": [[6.734, 4.142, 11.41], [3.743, 10.477, 11.593], [6.696, 4.291, 6.088], [5.978, 4.744, 8.411], [13.547, 7.661, 10.283], [10.076, 3.682, 5.616], [13.363, 8.75, 6.769], [1.652, 13.827, 3.435], [0.222, 2.701, 10.552], [0.679, 2.106, 0.761], [7.081, 11.72, 7.414], [3.896, 1.986, 8.839], [11.286, 7.485, 6.761], [3.494, 11.526, 5.737], [1.531, 3.742, 12.432], [9.751, 9.909, 14.075], [2.903, 1.801, 3.439], [12.211, 3.018, 2.951], [14.018, 12.316, 5.933], [9.923, 2.199, 11.565], [8.501, 0.639, 5.012], [11.869, 2.187, 13.148], [5.133, 8.454, 11.893], [2.337, 12.439, 0.269], [8.729, 12.707, 2.114], [5.061, 5.863, 5.092], [11.701, 9.317, 3.487], [6.612, 7.199, 8.697], [13.212, 10.957, 0.864], [3.68, 7.031, 13.369], [6.335, 5.355, 1.546], [9.921, 6.473, 9.974], [8.76, 5.727, 6.155], [12.03, 4.846, 4.68], [5.628, 2.06, 12.305], [10.88, 6.216, 2.968], [4.422, 4.741, 2.971], [1.178, 6.983, 11.815], [8.423, 9.613, 6.925], [1.183, 5.566, 5.807], [9.186, 10.959, 10.697], [1.407, 9.944, 12.269], [6.062, 0.833, 8.688], [10.526, 13.122, 7.025], [12.721, 4.889, 8.024], [3.972, 8.221, 1.304], [5.157, 8.479, 6.077], [10.886, 6.589, 12.43], [9.267, 0.008, 12.58], [6.289, 1.33, 1.984]], "Se": [[2.443, 5.192, 10.728], [7.821, 7.318, 10.77], [14.109, 0.057, 1.79], [10.461, 13.019, 10.843], [5.012, 0.684, 3.944], [12.265, 8.528, 12.166], [13.208, 0.908, 11.603], [11.053, 3.173, 7.736], [4.439, 7.711, 9.696], [0.111, 5.539, 13.373], [13.799, 8.534, 4.41], [12.748, 4.378, 10.447], [7.006, 11.554, 9.816], [3.398, 9.316, 4.651], [7.867, 3.553, 9.322], [10.885, 0.178, 4.982], [1.064, 12.362, 12.461], [0.605, 0.323, 5.464], [12.515, 8.659, 1.306], [3.481, 1.833, 11.232], [12.129, 11.673, 2.904], [7.685, 12.695, 4.3], [5.008, 5.06, 13.767], [1.023, 7.298, 7.471], [0.261, 3.713, 2.541], [8.459, 10.287, 1.894], [10.905, 4.357, 1.399], [6.738, 13.435, 0.901], [6.568, 0.292, 11.024], [12.749, 13.013, 7.893], [10.647, 8.473, 8.854], [8.64, 6.35, 3.836], [0.509, 9.777, 10.022], [10.999, 0.284, 0.121], [4.88, 10.697, 7.615], [0.405, 3.65, 7.072], [7.02, 9.353, 4.891], [1.306, 10.586, 1.512], [2.802, 6.402, 2.46], [3.975, 13.853, 8.305], [10.453, 10.767, 6.235], [7.992, 10.945, 12.784], [8.534, 3.644, 12.964], [9.138, 7.548, 13.86], [4.386, 11.3, 13.76], [6.231, 7.714, 1.804], [3.386, 4.828, 6.5], [1.63, 11.357, 7.255], [8.421, 1.916, 2.951], [3.059, 1.943, 1.037]]}}, "run_times": ["melt and quench on a learned NEP in LAMMPS, and an anneal on PET-MAD-S 1.6, 6 runs (100 atoms): 823 to 1,149 s each on 4 vCPUs (AMD EPYC, Intel Xeon).", "r²SCAN+rVV10 relaxation in VASP, 6 runs (100 atoms): 485 to 2,136 s each on 16 vCPUs (AMD EPYC, Intel Xeon).", "r²SCAN response to a field in VASP, with no result, 2 runs: 115 to 6,590 s each on 16 vCPUs (AMD EPYC).", "r²SCAN+rVV10 elastic constants in VASP, 6 runs (100 atoms): 748 to 1,583 s each on 16 vCPUs (AMD EPYC, Intel Xeon).", "HSE06 levels in VASP, 4 runs (100 atoms): 157 to 289 s each on 16 vCPUs (AMD EPYC, Intel Xeon).", "r²SCAN optical spectrum in VASP, 4 runs (100 atoms): 380 to 680 s each on 16 vCPUs (AMD EPYC, Intel Xeon).", "r²SCAN response to a field in VASP, 2 runs (100 atoms): 2,269 to 2,383 s each on 16 vCPUs (AMD EPYC).", "r²SCAN+rVV10 force constants in VASP, 2 runs (100 atoms): 287 to 697 s each on 16 vCPUs (AMD EPYC)."]}